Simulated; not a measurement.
{"formula": "C11H9FN2O5", "space_group": "P-1", "property": "orbital make-up of the electronic states", "method": {"name": "r²SCAN+rVV10, with Löwdin's projections of the states", "program": "our DFT code", "known_error": "In our tests on 61 crystals, our DFT code and VASP agreed within 0.05 eV on a centre and 1 point on a share nine times in ten, but another choice of orbitals often changes a share by 10 to 60% of itself, and typically moves a centre by 0.1 eV, or by 0.3 for an early metal's d and 0.7 for a metal's p."}, "notes": ["Our DFT code projects the states on free atoms' orbitals, made orthogonal by Löwdin's method, and our own script averages over energy, so counts and shares are approximate.", "A shell's centre is the mean energy of the middle 80% of its filled states, over all its element's atoms, and its marks are the means around their 10% and 90% points. Its count includes its share of the bonds, so a formally empty shell has one too.", "Energies are from the valence-band top, and states are counted down to −12 eV. A shell may have gaps between its marks, so its centre is a mean and needn't be a level. Weight in a distant band can pull a mark far out, and the centre too.", "The shares of the highest filled and the lowest empty state are means over any states that are degenerate with them. Those within 0.3 eV can differ, since a flatter band nearby can outweigh that state.", "The rest of the states lies in shells that aren't named, such as most elements' outer s, or in no orbital, as between the atoms.", "The remaining notes are on the crystal's structure and ground state.", "In a crystal of molecules, the gap in r²SCAN+rVV10 was typically 35 to 45% narrower than by G₀W₀ in our tests."], "caution": "Some of these results are doubtful; see the notes after them.", "values": {"filled_shells": {"C 2p": {"electrons_per_atom": 2.4, "centre_eV": -5.23, "lower_mark_eV": -9.6, "upper_mark_eV": -0.8}, "H 1s": {"electrons_per_atom": 0.6, "centre_eV": -6.64, "lower_mark_eV": -10.2, "upper_mark_eV": -3.2}, "O 2p": {"electrons_per_atom": 4.7, "centre_eV": -4.04, "lower_mark_eV": -8.3, "upper_mark_eV": -1.3}, "N 2p": {"electrons_per_atom": 3.4, "centre_eV": -6.01, "lower_mark_eV": -10.4, "upper_mark_eV": -1.5}, "F 2p": {"electrons_per_atom": 5.2, "centre_eV": -6.08, "lower_mark_eV": -9.5, "upper_mark_eV": -3.5}}, "shares_within_0.3_eV_of_the_valence_band_top_percent": {"C 2p": 67, "O 2p": 31, "N 2p": 1, "the rest": 1}, "shares_within_0.3_eV_of_the_conduction_band_bottom_percent": {"C 2p": 67, "O 2p": 16, "N 2p": 12, "the rest": 5}, "shares_of_the_highest_filled_state_percent": {"C 2p": 70, "O 2p": 26, "N 2p": 1, "F 2p": 1, "the rest": 1}, "shares_of_the_lowest_empty_state_percent": {"C 2p": 68, "O 2p": 19, "N 2p": 8, "the rest": 4}}, "structure": {"cell": {"a": 6.751, "b": 8.51, "c": 10.298, "alpha": 68.94, "beta": 86.84, "gamma": 79.25}, "sites": [["C", "2i", 0.008, 0.397, 0.3075], ["C", "2i", 0.1688, 0.468, 0.249], ["C", "2i", 0.1662, 0.1316, 0.1159], ["C", "2i", 0.2116, 0.9699, 0.215], ["C", "2i", 0.2213, 0.1368, 0.4417], ["C", "2i", 0.3223, 0.2182, 0.0498], ["C", "2i", 0.3704, 0.3748, 0.2829], ["C", "2i", 0.4126, 0.8907, 0.2503], ["C", "2i", 0.4322, 0.0229, 0.8176], ["C", "2i", 0.4533, 0.7219, 0.3596], ["C", "2i", 0.4762, 0.8603, 0.9167], ["H", "2i", 0.0118, 0.1956, 0.0878], ["H", "2i", 0.0842, 0.8256, 0.5599], ["H", "2i", 0.0927, 0.9018, 0.2679], ["H", "2i", 0.1457, 0.5374, 0.7178], ["H", "2i", 0.2767, 0.0844, 0.7914], ["H", "2i", 0.3457, 0.4665, 0.541], ["H", "2i", 0.3571, 0.7925, 0.9695], ["H", "2i", 0.3836, 0.4244, 0.9056], ["H", "2i", 0.4776, 0.8621, 0.5916], ["O", "2i", 0.2446, 0.989, 0.5289], ["O", "2i", 0.2688, 0.3764, 0.9572], ["O", "2i", 0.3162, 0.6509, 0.427], ["O", "2i", 0.3548, 0.3491, 0.6162], ["O", "2i", 0.4737, 0.5719, 0.7658], ["N", "2i", 0.0362, 0.2342, 0.4021], ["N", "2i", 0.3805, 0.2116, 0.3798], ["F", "2i", 0.1477, 0.6279, 0.1575]], "relaxed_in": "r²SCAN+rVV10", "starting_structure": "a measured one from the Crystallography Open Database"}, "ground_state": {"method": "r²SCAN+rVV10", "program": "our DFT code", "energy_above_hull_meV_per_atom": 202, "magnetic_order": "none"}, "notes_on_the_results": {"notes": ["What a shell has below the lowest energy that is counted, as in the 2s bands of N, O and F, is left out, so its count can be short. That limit may run through a band here, so the marks and centres of H 1s and N 2p may depend on it.", "The remaining notes are on the crystal's structure and ground state.", "Its volume ends 5% smaller than in the measured structure from which it began. The calculation leaves out thermal and zero-point expansion."]}, "run_times": {"this_property": ["Our DFT code, r²SCAN+rVV10 single point with density of states (56 atoms, 48 k-points, 378-point k-mesh for the density of states): 3.0 min on 16 vCPUs (Intel Xeon)."]}}